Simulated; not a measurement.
{"material": "amorphous SiO₂/largely crystalline HfO₂ with an oxide layer of 75% Ac and 25% Ga", "family": "dipole layers between amorphous silica and largely crystalline hafnia", "design": {"dopant": "Ac", "codopant": "Ga", "share": 25}, "added_cations_1e14_per_cm2": {"Ac": 5.44, "Ga": 1.81}, "method": "Learned potentials made this structure. NEP89 quenched the two films, and PET-MAD relaxed them, and then, with every mass set to 25 u, melted the middle of the stack at 5000 K, held it at 3200 K for 4.5 ps, cooled it to 1400 K in 9 ps and then to 100 K, and relaxed it. r²SCAN at 500 eV (PAW, Γ point, dipole correction) then relaxed it for up to 12 steps, towards 0.12 eV/Å. Atoms tagged 0 stayed where the potentials put them, and those tagged 2 moved as one body. The undoped stacks' and crystalline oxides' values were calculated beforehand in the DFT code, with the same PAW files. A threshold shift is the vacuum step of a blank, which is the same stack with a layer of HfO₂, less this stack's.", "check_against_measurements": "This method missed its check: for six elements, differences between mean shifts were 0.32 V off, where 0.25 was allowed and predicting no change gives 0.44. That supports a large change's direction, and not its size. The other quantities are unchecked. No measured shift was compared for Ac. No measured shift was compared for Ga.", "limits": "There is no silicon channel, gate metal or fixed charge, and the layer was put at the interface by hand. The potentials have no explicit long-range electrostatics. PET-MAD's energies favour large dipoles more than r²SCAN's do, so it probably exaggerates differences between layers. The slab's free faces can set its gap. The melt's height is fixed by an assumed volume for each oxide, which the added thickness mostly repeats.", "note": "This is one small glass. Its step scatters from glass to glass by 0.6 to 1.2 V, depending on the layer, so only the mean of many is a prediction. A state's shares are as the DFT code divides it among the atoms, and another division would give other shares.", "zero_of_the_shifts": "The blank only adds HfO₂ to HfO₂, which should shift nothing, yet its vacuum step lies 0.26 ± 0.05 V from that of the stack with no layer, for an unknown cause. So the zero of these shifts is unsure by about that much, and those from the blank were mostly more negative than the measured ones.", "threshold_shift_of_all_cells_V": {"mean": -0.491, "standard_error": 0.072, "cells": 126, "mean_from_the_stack_with_no_layer": -0.238}, "r2SCAN": {"vacuum_step_hafnia_less_silica_eV": -1.116, "slab_gap_eV": 3.98, "highest_filled_state_shares": {"O": 0.95, "Si": 0.03, "Hf": 0.0, "Ac": 0.02, "Ga": 0.0}, "lowest_empty_state_shares": {"O": 0.49, "Si": 0.03, "Hf": 0.11, "Ac": 0.09, "Ga": 0.28}, "threshold_shift_V": -0.302, "largest_force_left_eV_per_angstrom": 0.31, "dopants": {"Ac": {"effective_coordination_number": 5.87, "oxygen_bond_angstrom": 2.529, "share_of_its_oxygens_on_Si": 0.5, "share_of_its_oxygens_on_Hf": 0.46}, "Ga": {"effective_coordination_number": 4.22, "oxygen_bond_angstrom": 1.918, "share_of_its_oxygens_on_Si": 0.38, "share_of_its_oxygens_on_Hf": 0.5}}, "Si_O_Si_bridges": 42, "oxygens_on_one_Si": 12, "O_O_bonds": 0}, "structure_from_the_learned_potentials": {"cell_angstrom": [10.5, 10.5, 30.0], "elements": "O O O O O O Si O O O O O Si Si O O Si O O Si O O Si Si O O O Si O Si Si O O O O O Si O O O Si O O Si Si Si O Si Si Si Si Si O O Si Si O O O O O Si O O Si O O O O O O O Hf O Hf Hf O Hf Hf Hf O Hf O O O O O O O Hf Hf O Hf Hf O O O O Hf O O O Hf O O O O Hf O O O O O Hf O O O Hf Hf Hf O Hf O O O Hf Hf O O O O O O O O O O Hf Hf O O O Hf O O O O O O O Ac Ga Ac O Ac O O Ac Ac O Ac O Ga O", "tags": "11011101000011110100001111110101011001101010001011111001111110011000000121112121222212212121211121221121211211122111211112222122112212222121112211111111111111111111", "positions_angstrom": [[8.426, 4.825, 10.874], [4.039, 10.09, 10.962], [5.738, 10.232, 6.514], [6.879, 7.523, 15.001], [2.19, 5.178, 13.19], [4.66, 1.978, 10.497], [6.43, 6.566, 7.742], [10.135, 6.6, 11.971], [1.25, 0.537, 7.627], [0.655, 1.933, 5.506], [3.642, 8.702, 6.952], [6.142, 5.999, 9.264], [4.142, 9.6, 17.055], [4.959, 6.608, 10.249], [10.05, 1.342, 9.309], [5.504, 7.839, 11.12], [0.728, 7.141, 8.143], [2.198, 1.561, 9.776], [9.621, 7.134, 5.596], [8.644, 1.46, 8.481], [10.139, 5.967, 7.9], [3.02, 0.403, 5.834], [3.79, 4.937, 12.709], [9.563, 2.245, 13.294], [10.342, 5.431, 14.659], [8.82, 2.422, 11.881], [8.717, 7.492, 10.305], [1.034, 4.454, 14.148], [0.461, 9.756, 5.401], [4.664, 8.942, 11.982], [0.999, 1.764, 8.663], [4.182, 5.559, 11.239], [2.16, 6.698, 7.49], [0.896, 7.489, 9.73], [6.428, 3.467, 11.592], [4.944, 6.432, 7.027], [1.363, 0.512, 6.01], [7.814, 2.536, 9.447], [8.478, 9.112, 13.497], [7.773, 0.113, 8.255], [3.698, 0.824, 9.906], [8.379, 9.39, 6.084], [7.512, 6.727, 12.635], [7.14, 9.61, 7.142], [4.124, 10.233, 6.891], [3.674, 7.267, 7.663], [5.713, 1.36, 12.997], [10.28, 2.947, 6.491], [10.269, 7.801, 10.832], [7.175, 8.101, 13.529], [10.034, 9.554, 13.12], [7.873, 3.29, 10.885], [0.385, 3.181, 13.362], [0.056, 8.493, 7.547], [9.87, 8.713, 6.095], [5.202, 2.444, 11.956], [0.565, 8.853, 14.114], [10.378, 9.246, 11.556], [3.425, 6.934, 18.964], [0.041, 9.835, 18.85], [8.606, 2.587, 14.572], [9.252, 5.818, 6.544], [8.962, 2.128, 7.029], [3.453, 8.372, 12.83], [8.582, 6.31, 11.455], [9.746, 4.379, 5.9], [3.961, 7.389, 9.258], [6.796, 8.162, 7.805], [7.65, 5.815, 6.949], [4.055, 0.388, 8.385], [0.745, 3.134, 7.807], [10.017, 0.67, 13.451], [5.222, 6.728, 23.069], [8.766, 4.311, 20.673], [5.319, 0.552, 19.244], [8.721, 5.674, 19.133], [5.222, 2.844, 24.542], [6.986, 8.319, 20.425], [3.472, 4.14, 24.172], [1.709, 0.637, 19.174], [1.722, 2.845, 24.544], [6.973, 9.392, 24.17], [10.472, 0.362, 22.784], [6.972, 2.891, 22.588], [8.607, 6.98, 20.844], [5.224, 8.097, 24.54], [5.222, 0.037, 24.594], [8.853, 8.108, 16.665], [3.47, 2.89, 22.587], [1.697, 5.772, 19.315], [3.472, 9.391, 24.17], [3.547, 9.694, 18.622], [6.97, 4.141, 24.172], [10.46, 3.196, 20.548], [7.011, 9.664, 18.626], [1.712, 4.355, 20.782], [3.472, 0.363, 22.78], [6.955, 1.749, 18.974], [8.72, 6.727, 23.07], [10.476, 8.141, 22.583], [1.831, 9.526, 20.538], [8.68, 1.767, 20.897], [10.472, 9.388, 24.171], [5.798, 2.845, 15.566], [3.473, 5.613, 22.783], [3.233, 4.395, 18.74], [5.14, 4.284, 20.525], [1.722, 6.727, 23.068], [1.723, 1.794, 20.876], [8.788, 5.294, 16.995], [4.021, 3.34, 12.666], [8.722, 8.096, 24.541], [8.722, 0.038, 24.599], [6.977, 3.161, 20.479], [3.583, 1.761, 19.021], [5.224, 8.413, 16.842], [10.473, 2.888, 22.59], [8.698, 0.514, 19.108], [10.496, 8.442, 20.454], [3.446, 3.182, 20.503], [0.064, 4.469, 18.807], [5.223, 1.478, 23.069], [3.473, 8.14, 22.585], [1.722, 5.286, 24.595], [5.222, 5.287, 24.597], [5.179, 5.65, 18.953], [1.722, 1.477, 23.072], [8.723, 2.846, 24.545], [5.286, 7.004, 20.821], [10.398, 1.849, 19.059], [8.718, 5.287, 24.598], [6.971, 5.613, 22.782], [1.748, 7.029, 20.934], [6.976, 8.142, 22.584], [1.722, 8.095, 24.539], [6.974, 0.365, 22.782], [1.723, 0.036, 24.597], [3.522, 8.329, 20.441], [10.471, 4.141, 24.174], [5.945, 9.136, 13.102], [5.256, 1.771, 20.927], [8.704, 9.513, 20.567], [8.724, 1.478, 23.073], [10.47, 5.613, 22.784], [1.078, 7.187, 16.51], [6.965, 7.047, 18.696], [7.009, 4.526, 18.93], [1.748, 3.858, 15.497], [4.609, 5.6, 13.934], [5.115, 5.217, 16.996], [6.675, 4.993, 15.216], [9.92, 6.524, 16.19], [6.762, 0.872, 14.991], [8.906, 0.815, 17.04], [0.332, 9.619, 16.39], [2.95, 9.433, 16.017], [4.973, 0.528, 17.008], [10.147, 2.937, 16.793], [3.705, 2.972, 16.674], [1.586, 1.243, 17.197], [2.865, 7.362, 14.777], [5.25, 9.541, 20.58], [7.066, 8.226, 17.157], [10.474, 6.986, 19.059]]}, "structure_after_r2SCAN": {"cell_angstrom": [10.5, 10.5, 30.0], "elements": "O O O O O O Si O O O O O Si Si O O Si O O Si O O Si Si O O O Si O Si Si O O O O O Si O O O Si O O Si Si Si O Si Si Si Si Si O O Si Si O O O O O Si O O Si O O O O O O O Hf O Hf Hf O Hf Hf Hf O Hf O O O O O O O Hf Hf O Hf Hf O O O O Hf O O O Hf O O O O Hf O O O O O Hf O O O Hf Hf Hf O Hf O O O Hf Hf O O O O O O O O O O Hf Hf O O O Hf O O O O O O O Ac Ga Ac O Ac O O Ac Ac O Ac O Ga O", "tags": "11011101000011110100001111110101011001101010001011111001111110011000000121112121222212212121211121221121211211122111211112222122112212222121112211111111111111111111", "positions_angstrom": [[8.391, 4.905, 10.81], [3.949, 10.098, 10.973], [5.738, 10.232, 6.514], [7.088, 7.786, 14.831], [2.29, 5.44, 12.924], [4.685, 1.97, 10.435], [6.43, 6.566, 7.742], [10.14, 6.675, 11.867], [1.25, 0.537, 7.627], [0.655, 1.933, 5.506], [3.642, 8.702, 6.952], [6.142, 5.999, 9.264], [4.267, 9.973, 16.692], [4.996, 6.662, 10.223], [10.047, 1.334, 9.296], [5.518, 7.909, 11.068], [0.728, 7.141, 8.143], [2.193, 1.57, 9.766], [9.621, 7.134, 5.596], [8.644, 1.46, 8.481], [10.139, 5.967, 7.9], [3.02, 0.403, 5.834], [3.844, 5.005, 12.557], [9.734, 2.419, 13.043], [10.398, 5.612, 14.401], [8.905, 2.478, 11.672], [8.776, 7.571, 10.165], [1.129, 4.721, 13.815], [0.461, 9.756, 5.401], [4.644, 8.969, 11.98], [0.999, 1.764, 8.663], [4.265, 5.54, 11.096], [2.16, 6.698, 7.49], [0.968, 7.496, 9.699], [6.445, 3.482, 11.542], [4.944, 6.432, 7.027], [1.363, 0.512, 6.01], [7.795, 2.589, 9.357], [8.48, 9.392, 13.144], [7.773, 0.113, 8.255], [3.687, 0.824, 9.904], [8.379, 9.39, 6.084], [7.56, 6.883, 12.507], [7.14, 9.61, 7.142], [4.124, 10.233, 6.891], [3.674, 7.267, 7.663], [5.641, 1.43, 12.966], [10.28, 2.947, 6.491], [10.318, 7.875, 10.745], [7.255, 8.326, 13.314], [10.08, 9.713, 12.896], [7.866, 3.352, 10.787], [0.516, 3.416, 13.016], [0.056, 8.493, 7.547], [9.87, 8.713, 6.095], [5.177, 2.488, 11.895], [0.456, 8.883, 13.914], [10.452, 9.366, 11.351], [3.588, 7.406, 18.438], [0.223, 10.25, 18.431], [8.79, 2.862, 14.286], [9.252, 5.818, 6.544], [8.962, 2.128, 7.029], [3.57, 8.294, 12.916], [8.601, 6.407, 11.322], [9.746, 4.379, 5.9], [3.961, 7.389, 9.258], [6.796, 8.162, 7.805], [7.65, 5.815, 6.949], [4.055, 0.388, 8.385], [0.745, 3.134, 7.807], [10.198, 0.836, 13.281], [5.359, 7.181, 22.603], [8.888, 4.715, 20.241], [5.472, 0.969, 18.837], [8.838, 6.081, 18.725], [5.358, 3.297, 24.076], [7.132, 8.748, 19.96], [3.609, 4.593, 23.706], [1.862, 1.077, 18.773], [1.859, 3.298, 24.079], [7.11, 9.844, 23.704], [10.609, 0.814, 22.318], [7.109, 3.343, 22.122], [8.683, 7.384, 20.434], [5.361, 8.549, 24.074], [5.359, 0.489, 24.128], [9.163, 8.43, 16.331], [3.607, 3.342, 22.122], [1.803, 6.276, 18.664], [3.609, 9.843, 23.704], [3.714, 10.116, 18.26], [7.107, 4.593, 23.706], [10.619, 3.658, 20.086], [7.172, 10.068, 18.196], [1.844, 4.816, 20.246], [3.609, 0.815, 22.315], [7.111, 2.153, 18.519], [8.857, 7.179, 22.604], [10.612, 8.594, 22.118], [1.993, 9.987, 20.142], [8.814, 2.177, 20.452], [10.609, 9.841, 23.705], [6.1, 3.153, 15.399], [3.61, 6.066, 22.317], [3.415, 4.846, 18.252], [5.265, 4.706, 20.091], [1.858, 7.179, 22.602], [1.86, 2.255, 20.453], [8.885, 5.684, 16.618], [3.954, 3.389, 12.52], [8.859, 8.548, 24.075], [8.858, 0.49, 24.133], [7.107, 3.571, 20.016], [3.729, 2.192, 18.615], [5.399, 8.836, 16.452], [10.61, 3.341, 22.124], [8.853, 0.902, 18.675], [10.669, 8.884, 20.013], [3.554, 3.672, 20.034], [0.157, 4.896, 18.368], [5.36, 1.93, 22.604], [3.61, 8.592, 22.12], [1.859, 5.739, 24.13], [5.358, 5.739, 24.131], [5.301, 6.063, 18.492], [1.859, 1.929, 22.606], [8.86, 3.298, 24.079], [5.409, 7.431, 20.354], [10.555, 2.264, 18.637], [8.855, 5.739, 24.132], [7.108, 6.065, 22.317], [1.912, 7.475, 20.416], [7.112, 8.594, 22.119], [1.858, 8.548, 24.073], [7.111, 0.817, 22.316], [1.86, 0.489, 24.132], [3.665, 8.746, 19.978], [10.608, 4.593, 23.708], [5.982, 9.281, 12.97], [5.424, 2.192, 20.488], [8.86, 9.922, 20.134], [8.861, 1.931, 22.607], [10.607, 6.066, 22.318], [1.406, 6.93, 16.52], [7.115, 7.452, 18.255], [7.11, 4.937, 18.498], [1.885, 4.129, 15.137], [4.787, 5.553, 13.735], [5.245, 5.791, 16.508], [7.036, 5.174, 14.828], [10.154, 6.833, 15.869], [6.992, 1.114, 14.871], [9.089, 1.142, 16.623], [0.564, 10.044, 15.966], [3.039, 9.638, 15.748], [5.048, 0.91, 16.606], [10.321, 3.349, 16.394], [3.891, 3.278, 16.242], [1.781, 1.639, 16.794], [3.54, 7.279, 15.07], [5.411, 9.97, 20.172], [7.287, 8.457, 16.66], [10.527, 7.424, 18.688]]}, "run_times": ["melt and quench of 2 cells with the learned potential PET-MAD, 64 runs (164 atoms): 3,773 to 7,438 s each on 4 vCPUs (AMD EPYC).", "r²SCAN relaxation, 128 runs (164 atoms): 340 to 8,489 s each on 16 vCPUs (AMD EPYC, Intel Xeon).", "HSE06 single point, 4 runs (164 atoms): 819 to 1,460 s each on 16 vCPUs (AMD EPYC)."]}